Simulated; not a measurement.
{"formula": "NaLi6BiO6", "space_group": "R-3m", "property": "Bader charges", "method": {"name": "r²SCAN, with Bader's analysis of the density", "program": "our DFT code", "known_error": "In our tests on over 100 crystals, our DFT code's and VASP's mean charges of an element differed by 0.01 e in the median, and by about 0.3 e at most, in perchlorates, where our DFT code's match a calculation with all the electrons."}, "notes": ["A Bader charge is not an oxidation state: in a salt it's usually smaller, and in an alloy it also counts how the atoms share the space.", "Our own script averages the atoms' charges, and gives any maximum of the density on a bond between two like atoms of a non-metal or metalloid to those atoms.", "The values leave out spin–orbit coupling.", "The remaining notes are on the crystal's structure and ground state.", "The gap in r²SCAN is typically 20 to 30% too narrow, by our tests."], "values": {"mean_charges_e": {"Na": 0.89, "Li": 0.88, "Bi": 2.54, "O": -1.45}, "mean_basin_volumes_Å3": {"Na": 10.3, "Li": 2.9, "Bi": 12.7, "O": 17.5}}, "structure": {"cell": {"a": 8.342, "c": 7.241}, "sites": [["Na", "3a", 0, 0, 0], ["Li", "18g", 0.3456, 0, 0.5], ["Bi", "3b", 0, 0, 0.5], ["O", "18h", 0.1238, 0.8762, 0.6569]], "relaxed_in": "r²SCAN", "starting_structure": "a calculated one, made by putting other elements into a structure from the Materials Project or the Crystallography Open Database and relaxing it with the learned potential PET-OMat"}, "ground_state": {"method": "r²SCAN", "program": "our DFT code", "energy_above_hull_meV_per_atom": 0, "magnetic_order": "none"}, "run_times": {"this_property": ["Our DFT code, r²SCAN single point with Bader charges (14 atoms, 7×7×7 k-mesh): 18 s on 4 vCPUs (Intel Xeon)."]}}